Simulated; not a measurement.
{"defect": "a vacancy of O", "passivant": "F", "place": "0.7 Å into the amorphous Al₂O₃ from interface 1, orthorhombic Hf₀.₅Zr₀.₅O₂(100) under amorphous Al₂O₃", "stack": "orthorhombic Hf₀.₅Zr₀.₅O₂(100) on amorphous Al₂O₃", "series": ["the passivants of one O vacancy (at O253, a vacancy of O) in a stack of orthorhombic Hf₀.₅Zr₀.₅O₂(100) on amorphous Al₂O₃, by the passivant"], "model": "The clean cell has 285 atoms and is 11.3 × 11.3 Å in the plane. It repeats 13 Å of orthorhombic Hf₀.₅Zr₀.₅O₂ and 11 Å of amorphous Al₂O₃, with no vacuum. The periodic stack has 13 Å of orthorhombic Hf₀.₅Zr₀.₅O₂(100), at its own lattice, and 11 Å of amorphous Al₂O₃, with two abrupt interfaces and no hydrogen. The crystal's longest axis is normal to the interfaces, so it is polarised along them, and not across them. The glass was melted and quenched between the crystal's faces, with springs to keep the crystal whole, on the learned potential NEP89, and then annealed on the learned potential PET-MAD, while a restraint kept the layers from polarising along the normal. This one was chosen from 8 that r²SCAN relaxed, by their energies, gaps, built-in fields and odd coordinations. It was made with Hf, of which Zr then replaced half, in an ordered pattern. r²SCAN aged it by keeping whichever of 322 local disturbances lowered it, and relaxed its atoms and its period. The disorder of so small a cell leaves a built-in field of about 0.3 V/nm in the orthorhombic Hf₀.₅Zr₀.₅O₂, in r²SCAN. It is one model of many possible local structures.", "method": "Plane-wave PAW DFT in our DFT code, with waves that fade out about a cutoff of 510 eV and end at 561, the one k-point (¼, ¼, ¼) and 0.01 eV of Gaussian smearing. The meta-GGA r²SCAN and the screened hybrid HSE06 each relaxed all the atoms, at a fixed lattice. The learned potential PET-MAD, which knows no charge, relaxed 36 starts of the bare defect and 44 with the passivant, and proposed their forms. Rough neutral single points, and then the relaxed states' orbitals, suggested which charges could be stable with the Fermi level between about 0.0 and 5.8 eV on HSE06's scale below. No charge past ±4 was tried, nor past ±2 in a cell that differs from the clean one only by an O atom or an added H. r²SCAN relaxed the likeliest forms, and any that were built by rule, with the charge +2, +1 or 0 when bare and +1 or 0 with the passivant. In each charge that the bare defect or the passivated one held, it also relaxed any new form among the lowest two that another learned potential found from those forms and 32 or more distortions. For the bare and the passivated defect that search had two rounds, whose starts and forms are counted together, repeats included. The second had more and other distortions, and handed up to twice as many forms to r²SCAN. HSE06 relaxed the lowest of them, and further starts. Each charge's lowest state was then solved again with a free spin and a search for lower electronic states. A charge counts only if it stays at the defect, and its periodic images are removed by this study's own solution of Komsa and Pasquarello's model for layered dielectrics. The single points are only of the charges that HSE06 holds. So small a cell can't show a shallow level. A layer's band edges are calculated apart, in the same functional on a k-mesh, and lined up by the potential at its inner atoms. They are the bulk material's, and lack a thin layer's confinement, though a monolayer's are those of the lone sheet. A crystal's have r²SCAN's shift from spin–orbit coupling, which nothing else has, and a glass's lie in the tails of its bands. No energy has vibrations or temperature.", "known_errors": "Against 10 measured activation energies of H₂'s reaction with dangling bonds and of the H's loss, with zero-point terms, HSE06 was 0.35 eV off on average (16% of their size). That missed our marks, but beat predicting no change between like cases. The others' mean misses were: HISS 0.36 eV (17%), r²SCAN 0.39 eV (18%). At the Si and Ge of a channel, its barriers counted from H₂ in the gas were on average 0.33 eV too low (21%), and its energies to free an H atom 0.48 eV too high (18%). Some of the measured barriers count from H₂ dissolved in the oxide, which could move that first error by 0.1 eV (6%) either way. Those are all in Si, SiGe, SiC or SiO₂, and no other material's, passivant's or step's energy was checked. r²SCAN's anharmonic X–H stretches were on average 2.6% from 12 measured ones, some of them on free surfaces. That failed our check, as it did no better between like cases than predicting no change. Against 10 measured levels of dangling bonds at Si and SiC under SiO₂, HSE06 was 0.58 eV off on average (28% of the gap). That failed our check, as it did no better between like cases than predicting no change. On Si its +1/0 levels were on average 0.31 eV too low (28%), and its 0/−1 levels 0.13 eV too high (12%). On SiC those of a C adatom over a second-layer C, which may not be the measured centre, were 2.01 eV too high (62%). Against 46 measured levels of main-group defects in bulk crystals, placed in the middle of such stacks' channels, HSE06 gave a value for 43, and was 0.13 eV off on average (7% of the gap). That missed our marks, but beat predicting no change between like cases. Against 24 measured levels of transition metals placed likewise, HSE06 was 0.18 eV off on average (13% of the gap). That passed our check. Against 9 measured levels in insulators, which are less surely assigned, HSE06 gave a value for 7, and was 0.54 eV off on average (8% of the insulator's calculated gap), mostly too low. That missed our marks, but beat predicting no change between like cases. Against 36 measured valence offsets at insulators, HSE06 was 0.73 eV off on average (36% of their size), mostly too low. That missed our marks, but beat predicting no change between like cases. HSE06's isotropic hyperfine couplings were a median of 22% from 9 measured ones. That missed our marks, but beat predicting no change between like cases. A 4×4 k-mesh moved r²SCAN's formation energies of seven defects by up to 0.03 eV (about 1%) in a stack on Si that is 12 Å wide, and a Si vacancy's by 0.18 eV (about 5%) in one of 11 Å. The search for forms had one round unless the method says two, and it can miss a lower one, above all in a glass. After one round, a harder search put some charge over 0.1 eV lower in r²SCAN in 18 of 70 random defects, by 0.55 eV on average (19% of those formation energies) and up to 1.3. After two, a third round did so in 8 of 50 others, by 0.47 eV on average (23% of those formation energies) and up to 1.0. A state with fewer than two unpaired electrons had our DFT code's light search for lower electronic states, and its standard one lowered none of 180 such states. In 139 defects, VASP's r²SCAN levels on the same structures differed by 0.02 eV on average (0.8% of the first layer's HSE06 gap). In 73 cases drawn at random, a wider search from another seed found a passivated form over 0.1 eV lower in r²SCAN for 21, by up to 3.44 eV (74% of its binding energy). In 69 cases, VASP's r²SCAN binding energy on the same structures differed by 0.03 eV on average (0.5%).", "notes": ["The lone interstitial: In HSE06's charge −1 it brings the new bonds Al153–O255, Al177–O267, Al179–F286, Al184–F286, Al185–O230 and Al192–O231. Charge +1 is lower in part of the gap, with holes in a new bond between two of the stack's anions beside the F.", "In HSE06 the valence band of amorphous Al₂O₃ reaches into the gap of orthorhombic Hf₀.₅Zr₀.₅O₂, to 0.36 eV, so a level or a Fermi level under that lies in that band.", "Bare: No vacancy was annealed. An ionic glass can close up around an ionised one, so charge +2 may reach lower forms, which would raise its levels. In two bulk cells of amorphous IGZO, anneals gained 0.5 to 0.9 eV, though much of that may have been the glass's own ageing.", "Bare: A level within about 1 eV of an edge of amorphous Al₂O₃ may be that of a carrier which the glass traps by itself, beside the defect.", "With the passivant: Other charges were tried only in r²SCAN, which gave none that HSE06 took up. This cell can't show a shallow level."], "conventions": "Edges, levels and orbitals count from each functional's own valence edge of orthorhombic Hf₀.₅Zr₀.₅O₂, where that layer comes nearest to the bare defect, though a lone interstitial inside that layer counts from the edge at its own place. A built-in field makes that edge vary with depth, which moves any energy that changes the charge. A binding energy is what it takes to remove the passivant, and a reaction energy is negative where passivation gives energy off. An energy at an edge or at mid-gap has the Fermi level there in orthorhombic Hf₀.₅Zr₀.₅O₂, and each defect in its lowest held charge. Atoms keep their numbers in the clean stack, added ones follow those, and z runs across the layers. Each near atom is at its periodic image nearest the defect, so a bond may cross the cell's edge. An IAO charge is an atom's charge in our DFT code's intrinsic atomic orbitals.", "band_edges_eV": {"HSE06": {"orthorhombic Hf₀.₅Zr₀.₅O₂": {"valence": 0.0, "conduction": 5.57}, "amorphous Al₂O₃": {"valence": 0.36, "conduction": 5.79}}, "HISS": {"orthorhombic Hf₀.₅Zr₀.₅O₂": {"valence": 0.0, "conduction": 6.44}, "amorphous Al₂O₃": {"valence": 0.36, "conduction": 6.86}}, "TASK": {"orthorhombic Hf₀.₅Zr₀.₅O₂": {"valence": 0.0, "conduction": 5.2}, "amorphous Al₂O₃": {"valence": 0.46, "conduction": 6.58}}, "r²SCAN": {"orthorhombic Hf₀.₅Zr₀.₅O₂": {"valence": 0.0, "conduction": 4.45}, "amorphous Al₂O₃": {"valence": 0.44, "conduction": 4.82}}, "G₀W₀ from HSE06, in the bulk crystal, on HSE06's scale, with no like correction to the defect's levels": {"known_error": "G₀W₀'s edges aren't shown to be better than the hybrids'. It has no vertex terms or vibrations, its gap of Si is 1.41 eV, or 26% over the 1.12 measured at room temperature, and a start from r²SCAN made seven crystals' gaps 6 to 15% narrower.", "orthorhombic Hf₀.₅Zr₀.₅O₂": {"valence": -0.77, "conduction": 5.62}}}, "binding_energy_eV": {"against a free F atom": {"with both in charge +1": {"HSE06": 6.81, "HISS": 7.05, "r²SCAN": 7.09}, "at the valence edge": {"HSE06": 2.39, "HISS": 1.94, "r²SCAN": 3.49}, "at mid-gap": {"HSE06": 5.17, "HISS": 5.17, "r²SCAN": 5.72}, "at the conduction edge": {"HSE06": 6.0, "HISS": 6.12, "r²SCAN": 6.68}}, "against interstitial F, as found at one place 4.5 Å into the amorphous Al₂O₃": {"at the valence edge, with that as the fluoride ion": {"HSE06": 2.65, "r²SCAN": 2.68}, "at mid-gap, with that as the fluoride ion": {"HSE06": 2.65, "r²SCAN": 2.68}, "at the conduction edge, with that as the fluoride ion": {"HSE06": 0.7, "r²SCAN": 1.42}, "at the valence edge, with that in its lowest charge, which in HSE06 is +1": {"HSE06": -0.91, "r²SCAN": 0.76}}}, "reaction_energy_at_mid-gap_eV": {"exchanging atoms with F₂ molecules": {"HSE06": -4.39, "HISS": -4.52, "r²SCAN": -4.86}, "from HF, giving off 1/2 H₂": {"HSE06": -1.49, "HISS": -1.48, "r²SCAN": -2.04}}, "effect on the gap of orthorhombic Hf₀.₅Zr₀.₅O₂": {"bare, it has a deep level in the gap; with the passivant, it has the charge +1 across the gap, as a fixed charge or an ionised donor": ["HSE06", "HISS", "r²SCAN"]}, "lowest_held_charges_as_the_Fermi_level_rises_through_that_gap": {"bare": {"HSE06": ["+2", "+1", "0"], "HISS": ["+2", "+1", "0"], "TASK": ["+2", "+1", "0"], "r²SCAN": ["+2", "+1", "0"]}, "passivated": {"HSE06": ["+1"], "HISS": ["+1"], "r²SCAN": ["+1"]}}, "charge_transition_levels_eV": {"bare": {"+2/+1": {"HSE06": 4.42, "HISS": 5.1, "TASK": 3.94, "r²SCAN": 3.6}, "+1/0": {"HSE06": 4.76, "HISS": 5.52, "TASK": 4.41, "r²SCAN": 4.04}}, "passivated": "No deep level was found."}, "agreement_of_the_functionals": {"spread_of_the_binding_energy_at_mid-gap": "0.55 eV, or 11% of HSE06's binding energy", "all_give_the_reaction_with_the_elements_one_sign": true, "all_give_one_effect_on_the_gap": true}, "bare_at_mid-gap_in_HSE06": [{"charge": "+2", "net_spin_moment_mu_B": 0, "atoms": [{"atom": "Al200", "bonds_angstrom": {"O227": 1.825, "O283": 1.835, "O254": 1.861, "O261": 1.875, "O217": 1.916}, "iao_charge": 1.26, "iao_charge_in_the_clean_stack": 1.26}, {"atom": "Al180", "bonds_angstrom": {"O211": 1.735, "O137": 1.756, "O265": 1.758, "O237": 1.928, "O149": 2.086}, "iao_charge": 1.22, "iao_charge_in_the_clean_stack": 1.2}, {"atom": "Hf47", "bonds_angstrom": {"O120": 1.989, "O137": 2.039, "O130": 2.04, "O274": 2.088, "O261": 2.167, "O110": 2.179}, "iao_charge": 1.58, "iao_charge_in_the_clean_stack": 1.58}], "distances_across_the_defect_angstrom": {"Al180–Hf47": 3.26, "Al200–Hf47": 3.61, "Al200–Al180": 4.44}, "new_bonds_angstrom": {"Al153–O255": 2.19, "Al200–O254": 1.86}, "largest_move_of_a_host_atom_angstrom": {"within 5 Å": 0.71, "beyond": 0.2}, "included_correction_for_periodic_images_eV": 0.19}], "passivated_in_HSE06": [{"charge": "+1", "net_spin_moment_mu_B": 0, "atoms": [{"atom": "F286", "bonds_angstrom": {"Al180": 1.81, "Hf47": 2.17}, "bond_angles_degrees": [100.6], "iao_charge": -0.48}], "new_bonds_angstrom": {"Hf47–F286": 2.17, "Al180–F286": 1.81, "Al200–O254": 1.88}, "largest_move_of_a_host_atom_angstrom": {"within 5 Å": 0.69, "beyond": 0.16}, "included_correction_for_periodic_images_eV": 0.04, "near_atoms_angstrom": {"F286": [0.0, 0.0, 0.0], "Al180": [-1.75, -0.47, 0.03], "Hf47": [0.59, -0.78, -1.94], "O261": [2.3, -0.05, -0.69], "O137": [-1.39, -1.33, -1.53], "Al200": [1.99, 1.65, 0.14], "O211": [-2.0, 0.28, 1.63], "O149": [-2.06, 1.55, -0.66], "Al192": [0.39, -2.53, 0.91], "O237": [-1.37, -2.16, 0.91], "O283": [0.71, 2.31, 1.31], "O274": [1.01, -2.45, -0.75], "O228": [1.59, -1.59, 1.86], "O130": [-0.48, 0.71, -2.84], "O227": [1.19, 2.56, -1.22], "Al172": [2.86, -0.85, 0.9], "Al179": [-1.15, -0.08, 3.15]}}], "charges_tried_and_not_held_with_the_passivant": {"r²SCAN": {"0": "an electron lay in the stack's own empty states, wholly or in part"}}, "run_times": ["r²SCAN relaxation in our DFT code, 43 runs (284 to 286 atoms): 140 to 1,666 s each on 16 vCPUs (AMD EPYC, AMD EPYC 9755, Intel Xeon, Intel Xeon 6975P-C).", "search of the defect's forms with the learned potential PET-MAD, 6 runs (284 to 286 atoms): 188 to 646 s each on 16 vCPUs (AMD EPYC, Intel Xeon).", "r²SCAN single point with a search for lower states in our DFT code, 8 runs (284 to 286 atoms): 300 to 779 s each on 16 vCPUs (AMD EPYC, Intel Xeon, Intel Xeon 6975P-C).", "r²SCAN rough single points on the proposed forms in our DFT code, 13 runs (284 to 286 atoms): 123 to 306 s each on 16 vCPUs (AMD EPYC, AMD EPYC 9755, Intel Xeon).", "relaxations with a learned potential, and not DFT, 14 runs (284 to 286 atoms): 7 to 26 s each on one shared H100.", "HSE06 relaxation in our DFT code, 8 runs (284 to 286 atoms): 570 to 1,268 s each on 16 vCPUs (AMD EPYC, AMD EPYC 9755, Intel Xeon 6975P-C).", "HSE06 single point with a search for lower states in our DFT code (285 atoms): 51 s on one H200.", "HSE06 relaxation in our DFT code, 2 runs (284 to 286 atoms): 856 to 1,491 s each on 32 vCPUs (AMD EPYC, Intel Xeon).", "HSE06 single point with a search for lower states in our DFT code, 3 runs (284 atoms): 51 to 72 s each on one H100.", "HISS single point with a search for lower states in our DFT code, 4 runs (284 to 285 atoms): 1,507 to 3,506 s each on 32 vCPUs (AMD EPYC, Intel Xeon).", "HISS single point with a search for lower states in our DFT code (285 atoms): 72 s on one H200.", "TASK single point with a search for lower states in our DFT code, 4 runs (284 to 285 atoms): 287 to 2,453 s each on 16 vCPUs (AMD EPYC, Intel Xeon).", "HSE06 single point with a search for lower states in our DFT code, 4 runs (285 to 286 atoms): 1,216 to 2,223 s each on 32 vCPUs (AMD EPYC, AMD EPYC 9755, Intel Xeon)."]}